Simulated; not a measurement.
{"formula": "Pb(BF4)2", "space_group": "C2/m", "property": "band gap", "method": {"name": "HSE06, without phonons or spin–orbit coupling, but for the values that name the coupling", "program": "dft", "known_error": "In our tests on ten halides of Tl or Pb, HSE06 without spin–orbit coupling missed the measured gap by 0.3 eV on average, either way."}, "notes": ["The change that spin–orbit coupling makes to the gap is from HSE06 made self-consistent with it.", "In our tests on five halides of Tl or Pb, HSE06's gap with the coupling was 0.4 to 1.0 eV narrower than the measured one.", "Coordinates of k are in the reciprocal axes of the conventional cell."], "values": {"band_gap_eV": 7.54, "gap_type": "indirect", "valence_top_at": "zone-boundary point k = (0.5, 0.5, 0)", "conduction_bottom_at": "zone-boundary point k = (0, 0, 0.5)", "least_direct_gap_eV": 7.98, "least_direct_gap_at": "zone-boundary point k = (0, 0, 0.5)", "band_gap_with_spin_orbit_eV": 6.85, "least_direct_gap_with_spin_orbit_eV": 7.2}, "structure": {"cell": {"a": 12.091, "b": 4.92, "c": 4.676, "beta": 111.8}, "sites": [["Pb", "2a", 0, 0, 0], ["B", "4i", 0.347, 0, 0.3981], ["F", "4i", 0.2238, 0, 0.318], ["F", "4i", 0.4036, 0, 0.7235], ["F", "8j", 0.1177, 0.2665, 0.7154]], "relaxed_in": "r²SCAN", "starting_structure": "a calculated one, made by putting other elements into a structure from the Materials Project or the Crystallography Open Database and relaxing it with the learned potential PET-OMat"}, "ground_state": {"method": "r²SCAN", "program": "dft", "energy_above_hull_meV_per_atom": 0, "band_gap_eV": 6.49, "band_gap_with_spin_orbit_eV": 5.77, "magnetic_order": "none"}, "run_times": {"this_property": ["HSE06 single point with band energies, 2 runs (11 atoms): 8 s (32 k-points, bands at 2 k-points) and 24 s (48 k-points, bands at 3 k-points) on 16 vCPUs (Intel Xeon).", "HSE06+SOC single point with band energies (11 atoms, 32 k-points, bands at 2 k-points): 74 s on 16 vCPUs (Intel Xeon).", "Together these used 28 vCPU-minutes."]}}